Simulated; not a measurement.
{"formula": "Sc3Ni3Si", "space_group": "C2/m", "property": "plasma frequency and Fermi velocity", "method": {"name": "r²SCAN", "program": "The DFT code and BoltzTraP2 26.3.1", "known_error": "In our tests on 28 metals, its plasma frequencies missed the measured ones by 13% in the median and were mostly too high, most of all in the magnets Fe and FeSn, at 1.7 and 2.6 times the measured."}, "notes": ["BoltzTraP2 interpolated the bands from 2008 irreducible k-points. The sums over the Fermi surface are at 300 K, without spin–orbit coupling. The plasma frequency is Drude's, unscreened. All electrons are taken to have one mean free path λ, which isn't calculated. Correlations that make electrons heavier are left out."], "values": {"plasma_frequency_eV": 2.95, "rms_fermi_velocity_1e5_m_per_s": 2.77, "resistivity_times_mean_free_path_1e-16_ohm_m2": 16.8, "lowest_plasma_frequency_eV": 1.78, "highest_plasma_frequency_eV": 4.14, "resistivity_times_mean_free_path_along_best_axis_1e-16_ohm_m2": 8.64, "resistivity_times_mean_free_path_along_worst_axis_1e-16_ohm_m2": 39.7}, "structure": {"cell": {"a": 9.417, "b": 3.706, "c": 13.477, "beta": 108.01}, "sites": [["Sc", "4i", 0.0164, 0, 0.3844], ["Sc", "4i", 0.1086, 0, 0.9244], ["Sc", "4i", 0.2424, 0, 0.226], ["Ni", "4i", 0.3438, 0, 0.4658], ["Ni", "4i", 0.3938, 0, 0.9252], ["Ni", "4i", 0.4664, 0, 0.7711], ["Si", "4i", 0.2707, 0, 0.6164]], "relaxed_in": "r²SCAN", "starting_structure": "a calculated one from the Alexandria database"}, "ground_state": {"method": "r²SCAN", "program": "dft", "energy_above_hull_meV_per_atom": 77, "magnetic_order": "none"}, "notes_on_the_results": {"notes": ["The plasma frequency is 4.14 eV along b, 2.41 at 6° from the normal to the ab plane and 1.78 at 6° from a, with a root mean square of 2.95. On their own k-mesh, these sums have 0.69 states per eV and atom at the Fermi level.", "The resistivity times λ is 8.64 × 10⁻¹⁶ Ω m² along b, 26.3 at 6° from the normal to the ab plane and 39.7 at 6° from a, with a harmonic mean of 16.8."]}, "run_times": {"this_property": ["r²SCAN single point with band energies, 9 runs (14 atoms, 225 k-points): from 25 s (bands at 320 k-points) to 42 s (bands at 669 k-points) on 16 vCPUs, summing to 4.9 min.", "BoltzTraP2, band interpolation and Boltzmann transport, 4 runs (14 atoms, 11 bands): from 3 s (111 irreducible k-points) to 19 s (2,008 irreducible k-points) on 4 vCPUs (Intel Xeon), summing to 32 s.", "Together these used 81 vCPU-minutes."]}}